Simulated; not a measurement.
{"formula": "BaSrMgP2", "space_group": "Cmc2_1", "property": "Pockels effect", "method": {"name": "r²SCAN perturbation theory for χ⁽²⁾, the Raman tensors and the Born charges, and r²SCAN+rVV10 finite displacements for the vibrations at Γ, in a clamped cell at 0 K and at low optical frequency", "program": "The DFT code, with our own scripts for combining those by Veithen, Gonze and Ghosez's formula", "known_error": "In our tests on three crystals whose gaps in r²SCAN are under 1.5 eV, CdSe's r was 0.9 times the measured one, GaAs's 1.4 times, and CuCl's had the wrong sign."}, "notes": ["r is in Voigt's notation, with x, y and z along a, b and c. Symmetry gives the entries that aren't listed, and all change sign in the inverted crystal.", "Each largest value is over all polarisations of the light and directions of the field. The field's sense, which isn't given, is the one that makes r positive, and its parts' signs follow that.", "A field E changes the refractive index n by −n³rE/2.", "The remaining notes are on the crystal's structure and ground state.", "The gap in r²SCAN+rVV10 is typically 20 to 30% too narrow, by our tests."], "values": {"largest_r_pm_per_V": 4.17, "largest_n3r_pm_per_V": 81.9, "largest_n3r_over_the_permittivity_along_the_field_pm_per_V": 5.64, "of_the_largest_r": {"light_polarised": "along c", "field": "along c", "electrons_part_pm_per_V": 2.05, "ions_part_pm_per_V": 2.12, "clamped_permittivity_along_the_field": 14.5, "vibrations_that_give_most": [{"frequency_cm-1": 162, "part_pm_per_V": 1.15, "kinetic_energy": "54% on P, 20% on Sr, 15% on Mg and 11% on Ba"}, {"frequency_cm-1": 230, "part_pm_per_V": 1.11, "kinetic_energy": "65% on P and 31% on Mg"}]}, "r_pm_per_V": {"r33": 4.17, "r42": -1.9, "r13": -1.59, "r23": -1.44, "r51": -1.08}, "electrons_parts_pm_per_V": {"r33": 2.05, "r42": -0.25, "r13": -0.3, "r23": -0.26, "r51": -0.3}, "ions_parts_pm_per_V": {"r33": 2.12, "r42": -1.65, "r13": -1.29, "r23": -1.18, "r51": -0.78}, "refractive_indices_for_light_polarised": {"along a": 2.689, "along b": 2.67, "along c": 2.699}}, "structure": {"cell": {"a": 4.42, "b": 17.107, "c": 7.478}, "sites": [["Ba", "4a", 0, 0.203, 0], ["Sr", "4a", 0, 0.0341, 0.3181], ["Mg", "4a", 0, 0.4084, 0.1675], ["P", "4a", 0, 0.1631, 0.5862], ["P", "4a", 0, 0.445, 0.5211]], "relaxed_in": "r²SCAN+rVV10", "starting_structure": "a calculated one from the Open Quantum Materials Database"}, "ground_state": {"method": "r²SCAN+rVV10", "program": "dft", "energy_above_hull_meV_per_atom": 0, "magnetic_order": "none"}, "notes_on_the_results": {"notes": ["The electrons' response keeps r²SCAN's own gap, which is about 1.4 eV on its k-mesh, though a mesh can miss the band edges. The cell is clamped, as above its acoustic resonances, so the part that a piezoelectric strain adds is left out.", "The product n³r is largest for about the same light and field as r.", "The ratio of n³r to the clamped permittivity along the field is largest for about the same light and field as r."]}, "run_times": {"this_property": ["r²SCAN DFPT Raman tensors and χ⁽²⁾ with their ground state (10 atoms, 75 k-points, 726-point k-mesh for the density and further k-points of its own for the field's response): 2.7 min on 16 vCPUs (AMD EPYC).", "r²SCAN+rVV10 finite-difference Γ-point phonons with their ground state (10 atoms, 120 k-points): 1.9 min on 16 vCPUs (AMD EPYC).", "r²SCAN DFPT permittivity and Born charges with their ground state (10 atoms, 120 k-points, further k-points of its own for the field's response): 39 s on 16 vCPUs (AMD EPYC).", "Together these used 85 vCPU-minutes."]}}